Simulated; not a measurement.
{"material": "GaN with Ca on 8.33% of the cation sites and Zr on 8.33% of the cation sites, as a (0001) film at -2% biaxial strain", "series": ["GaN with 4 X on cation sites and 4 Zr on cation sites, in a cell of 48 formula units, as a film at -2% strain: the element X changes", "GaN with 4 Ca on cation sites and 4 X on cation sites, in a cell of 48 formula units, as a film at -2% strain: the element X changes", "GaN with 4 Ca on cation sites and 4 Zr on cation sites, in a cell of 48 formula units, as a film: the strain changes", "GaN with n Ca on cation sites and n Zr on cation sites, in a cell of 48 formula units, as a film at -2% strain: the number n changes"], "method": "Plane-wave PAW DFT in our DFT code, with static nuclei, in a neutral periodic cell of 48 formula units, Ga40Ca4Zr4N48. Structures were searched with the learned potential PET-MAD, which also proposed the steps, and relaxed on r²SCAN+rVV10's forces at the k-point (¼, ¼, ¼). Values in r²SCAN, PBEsol and LDA are each relaxed again in that functional, on its own lattice, and HSE06's are single points on the r²SCAN+rVV10 structures. Energies, gaps and charges are taken on four k-points that include Γ, after a search for lower electronic states, which also tries spin in the main method, and in the others if the gap is narrow. A gap is between the last filled and the first empty level there, a defect's included. The smooth cutoff is centred at 570 eV, or 510 eV in HSE06. The film is a bulk cell with no surfaces, whose plane is held at this strain from the same composition's stress-free wurtzite phase (positive is tensile). Its height is free. The cations are in one fixed quasi-random arrangement. Coordinations are Hoppe's effective ones, with their weighted bond lengths. The dopants' and vacancies' sites aren't searched again in the reversed state, so it can differ in energy. Uniform reversal is a climbing elastic band on which the columns of atoms along c are held in step. The atoms are otherwise free. A barrier is its top over the starting state. That top wasn't tested for a second unstable direction, so a lower way may lie beside it. The polarisation is half the charge that a reversal moves along c, by Berry phases. Those phases, and the images' and the reversed state's energies, are at (¼, ¼, ¼). The steepest slope is the field along c at which the band's own path would run downhill throughout. Nothing is relaxed in a field, so it only estimates the intrinsic coercive field. Real films switch by nuclei and moving walls, at lower fields. The free path holds no atoms, and its barrier depends on the cell's size. It was searched with PET-MAD, on which its way between the saddles rests. The other methods have only the saddle that is highest in the main one.", "known_errors": ["The checks against measurements give mean differences, for r²SCAN+rVV10 unless another method is named. Our marks were set beforehand. A value's is in brackets, and changes between compositions or stresses have to be within 50% of their size, with 80% going the right way.", "The polarisation, against the remanent one of AlScN, AlBN, AlYN, AlGdN, GaScN and ZnMgO films: 7% off on 15 values (mark 10%); the changes are 37% off; 6 of 6 go the right way. This met our marks.", "The steepest slope of a uniform reversal's energy against its polarisation, in stress-free cells, against alloy films' coercive fields: 4.0 times as large on 9 values (mark 50%). This missed our marks. In clamped AlScN it's 6 times. Films switch by nuclei and moving walls.", "That slope's relative changes, against those of coercive fields: the changes are 39% off; 12 of 14 go the right way. This met our marks.", "Barriers have no measured values. Other dopants weren't checked, nor the effects of vacancies.", "VASP's r²SCAN+rVV10 differs by 1% on 6 barriers (of 228 meV per formula unit on average).", "In undoped crystals, on 24 barriers (of 409 meV per formula unit on average), the differences from the RPA are 3% for r²SCAN+rVV10, 4% for r²SCAN, 8% for PBEsol, 4% for LDA and 2% for HSE06.", "The free path is searched twice, the second time harder, and the lower sound one is kept. ", "Our DFT code warns that the Berry phases' mesh is coarse, but 2×2×4 k-points changed 7 polarisations by 0.2% at most.", "Another quasi-random arrangement of the dopants changed 12 uniform barriers by 4% on average, and 19 meV per formula unit at most."], "starting_state": {"r²SCAN+rVV10": {"a_A": 3.201, "c_A": 5.304, "c_over_a": 1.657, "mean_u": 0.3752, "least_and_most_buckling_of_a_column_A": [0.38, 0.76], "volume_per_cation_site_A3": 23.53, "by_element": {"Ga": {"coordination": 3.9, "bond_A": 1.937, "bader_charge_e": 1.65}, "Ca": {"coordination": 4.0, "bond_A": 2.245, "bader_charge_e": 1.45}, "Zr": {"coordination": 4.0, "bond_A": 2.061, "bader_charge_e": 2.3}, "N": {"coordination": 3.8, "bond_A": 1.953, "bader_charge_e": -1.69}}, "mean_stress_in_the_plane_GPa": -7.4}, "gap_eV": {"r²SCAN+rVV10": 2.16, "HSE06": 3.04}}, "uniform_reversal": {"by the layered hexagonal structure": {"motion": "Each buckled layer flattens, and buckles the other way.", "barrier_meV_per_formula_unit": {"r²SCAN+rVV10": 532.1, "r²SCAN": 514.8, "PBEsol": 502.0, "LDA": 528.3, "HSE06": 524.3}, "polarisation_uC_per_cm2": {"r²SCAN+rVV10": 132.2, "r²SCAN": 131.4, "PBEsol": 131.9, "LDA": 134.7}, "steepest_slope_as_a_field_there_and_back_MV_per_cm": {"r²SCAN+rVV10": [44.0, 43.1], "r²SCAN": [43.1, 42.9], "PBEsol": [41.5, 40.6], "LDA": [44.4, 43.2]}, "reversed_state's_energy_meV_per_formula_unit": {"r²SCAN+rVV10": 14.7, "r²SCAN": 14.4, "PBEsol": 13.3, "LDA": 14.1}, "r²SCAN+rVV10": {"anions'_mean_travel_against_the_cations_A": 1.328, "effective_charge_of_an_anion_over_that_travel_e": -2.92, "images": {"charge_switched_uC_per_cm2": [0.0, 1.6, 9.2, 28.5, 56.3, 92.4, 134.1, 169.5, 203.8, 232.8, 253.8, 262.6, 264.4], "energy_meV_per_formula_unit": [0.0, 6.5, 42.6, 156.6, 326.9, 477.8, 532.3, 491.9, 362.6, 193.6, 68.4, 24.1, 14.7], "largest_force_left_eV_per_A": 0.05}}, "top": {"r²SCAN+rVV10": {"a_A": 3.201, "c_A": 5.435, "c_over_a": 1.698, "mean_u": 0.5026, "least_and_most_buckling_of_a_column_A": [-0.03, -0.01], "volume_per_cation_site_A3": 24.11, "by_element": {"Ga": {"coordination": 3.2, "bond_A": 1.848, "bader_charge_e": 1.65}, "Ca": {"coordination": 4.2, "bond_A": 2.211, "bader_charge_e": 1.42}, "Zr": {"coordination": 4.0, "bond_A": 2.043, "bader_charge_e": 2.33}, "N": {"coordination": 3.0, "bond_A": 1.87, "bader_charge_e": -1.69}}, "mean_stress_in_the_plane_GPa": -20.1}, "gap_eV": {"r²SCAN+rVV10": 1.92, "HSE06": 2.74}}}}, "lowest_free_path_found": {"search": "PET-MAD relaxed 10 paths, towards 1 reversed state. The one that was kept, by its r²SCAN+rVV10 top, began as the route by the layered hexagonal structure, taken by single columns. It has 19 high summits in PET-MAD, of which r²SCAN+rVV10 refined 2.", "barrier_meV_per_formula_unit": {"r²SCAN+rVV10": 102.8, "r²SCAN": 97.3, "PBEsol": 96.0, "LDA": 102.2, "HSE06": 95.0}, "r²SCAN+rVV10": {"barrier_eV_per_cell": 4.93, "barrier_over_the_lowest_uniform_one": 0.19, "columns_at_the_top": {"under a fifth of the way": 14, "on their way": 1, "over four fifths of the way": 9}}, "top": {"r²SCAN+rVV10": {"a_A": 3.201, "c_A": 5.392, "c_over_a": 1.685, "mean_u": 0.4749, "least_and_most_buckling_of_a_column_A": [-0.8, 0.78], "volume_per_cation_site_A3": 23.92, "by_element": {"Ga": {"coordination": 3.9, "bond_A": 1.928, "bader_charge_e": 1.66}, "Ca": {"coordination": 3.9, "bond_A": 2.257, "bader_charge_e": 1.45}, "Zr": {"coordination": 4.1, "bond_A": 2.064, "bader_charge_e": 2.3}, "N": {"coordination": 3.7, "bond_A": 1.945, "bader_charge_e": -1.69}}, "mean_stress_in_the_plane_GPa": -8.8}, "gap_eV": {"r²SCAN+rVV10": 2.04, "HSE06": 2.95}}}, "changes": {"from": "GaN with Ca on 8.33% of the cation sites and Zr on 8.33% of the cation sites, as a (0001) film at 0% biaxial strain", "the barrier to uniform reversal by the layered hexagonal structure, in meV per formula unit": {"r²SCAN+rVV10": 97.1, "r²SCAN": 83.3, "PBEsol": 92.2, "LDA": 101.1, "HSE06": 85.1, "methods_agree_on_the_sign": "yes"}, "the barrier on the lowest free path found, in meV per formula unit": {"r²SCAN+rVV10": 9.0, "r²SCAN": 8.7, "PBEsol": 9.2, "LDA": 9.4, "HSE06": 8.6, "methods_agree_on_the_sign": "yes"}, "the polarisation that reverses by the layered hexagonal structure, in μC/cm²": {"r²SCAN+rVV10": 9.1, "r²SCAN": 8.7, "PBEsol": 8.9, "LDA": 9.5, "methods_agree_on_the_sign": "yes"}}, "r²SCAN+rVV10_structure_at_the_top_by_the_layered_hexagonal_structure": {"cell_A": [[9.602, 0.0, 0.0], [0.0, 11.087, 0.0], [0.0, 0.0, 10.87]], "fractional_positions": {"Ga": "0.0079 0.9942 0.0005; 0.1723 0.2472 0.9811; 0.0039 0.1651 0.1954; 0.1683 0.4103 0.2496; 0.9871 0.0047 0.4439; 0.1564 0.2438 0.4680; 0.9984 0.1672 0.7529; 0.1562 0.4036 0.6843; 0.0071 0.5004 0.9628; 0.1557 0.7603 0.9306; 0.0063 0.6714 0.2437; 0.1664 0.9208 0.2603; 0.9913 0.4986 0.4563; 0.1680 0.7529 0.4925; 0.9940 0.6664 0.6715; 0.1546 0.9301 0.6808; 0.3268 0.9992 0.9612; 0.4896 0.2530 0.9337; 0.3345 0.1708 0.2496; 0.4915 0.4041 0.2183; 0.5110 0.2494 0.5158; 0.3255 0.1619 0.7010; 0.3247 0.4914 0.9471; 0.5014 0.7435 0.9304; 0.4934 0.9293 0.2191; 0.5118 0.7445 0.5074; 0.5032 0.9192 0.7252; 0.8367 0.2579 0.9737; 0.6568 0.1640 0.1760; 0.6748 0.0000 0.4775; 0.8267 0.2455 0.4675; 0.6729 0.1622 0.7633; 0.8433 0.4179 0.7250; 0.6690 0.5040 0.9651; 0.8407 0.7435 0.9691; 0.8339 0.9186 0.2105; 0.6797 0.5024 0.4824; 0.8315 0.7567 0.4470; 0.6906 0.6751 0.7205; 0.8387 0.9199 0.7228", "Ca": "0.3520 0.9968 0.4751; 0.5132 0.4252 0.7239; 0.3219 0.6634 0.7394; 0.6624 0.9879 0.9698", "Zr": "0.3200 0.6618 0.1781; 0.3377 0.4992 0.4740; 0.8318 0.4140 0.2112; 0.6570 0.6716 0.2166", "N": "0.0045 0.0025 0.2176; 0.1679 0.2487 0.2128; 0.9918 0.1663 0.4728; 0.1500 0.4089 0.4492; 0.9965 0.0064 0.7291; 0.1642 0.2482 0.7380; 0.0005 0.1646 0.9779; 0.1659 0.4142 0.9885; 0.0121 0.5071 0.2337; 0.1630 0.7581 0.2280; 0.9984 0.6652 0.4708; 0.1449 0.9145 0.4586; 0.0005 0.4988 0.6873; 0.1436 0.7661 0.6983; 0.0026 0.6619 0.9464; 0.1701 0.9133 0.9858; 0.3307 0.0056 0.2426; 0.5012 0.2446 0.2263; 0.3347 0.1944 0.4781; 0.5242 0.4156 0.4959; 0.3273 0.9970 0.6953; 0.5008 0.2293 0.7259; 0.3357 0.1635 0.9749; 0.4955 0.4222 0.9480; 0.3376 0.4932 0.2601; 0.4820 0.7662 0.2059; 0.3400 0.6826 0.4592; 0.5391 0.9024 0.5303; 0.3126 0.4875 0.6651; 0.5234 0.7447 0.7350; 0.3230 0.6608 0.9639; 0.4691 0.9037 0.9162; 0.6610 0.9990 0.2003; 0.8309 0.2367 0.1999; 0.6649 0.1632 0.4709; 0.8291 0.4110 0.4349; 0.6775 0.9987 0.7487; 0.8339 0.2558 0.7451; 0.6632 0.1878 0.9705; 0.8412 0.4249 0.0037; 0.6452 0.4938 0.1825; 0.8409 0.7502 0.2452; 0.6659 0.6614 0.4379; 0.8273 0.9211 0.4211; 0.7062 0.5200 0.7671; 0.8380 0.7626 0.6736; 0.6657 0.6734 0.0009; 0.8556 0.8985 0.0144"}}, "run_times": ["one route's r²SCAN+rVV10 relaxations and elastic bands in our DFT code, with starts and steps from PET-MAD (96 atoms): 1,829 s on 8 vCPUs (AMD EPYC 9755).", "a search for paths with PET-MAD, and its r²SCAN+rVV10 saddles in our DFT code, 2 runs (96 atoms): 3,177 to 7,285 s each on 16 vCPUs (AMD EPYC 9755).", "r²SCAN+rVV10 single points in our DFT code, with a search for lower electronic states and Bader charges (96 atoms): 770 s on 8 vCPUs (AMD EPYC 9755).", "the phases, bands and saddle relaxed again in r²SCAN, in our DFT code, with steps from PET-MAD (96 atoms): 1,631 s on 8 vCPUs (AMD EPYC 9755).", "r²SCAN single points in our DFT code, with a search for lower electronic states (96 atoms): 285 s on 8 vCPUs (AMD EPYC 9755).", "the phases, bands and saddle relaxed again in PBEsol, in our DFT code, with steps from PET-MAD (96 atoms): 400 s on 8 vCPUs (AMD EPYC 9755).", "PBEsol single points in our DFT code, with a search for lower electronic states (96 atoms): 89 s on 8 vCPUs (AMD EPYC 9755).", "the phases, bands and saddle relaxed again in LDA, in our DFT code, with steps from PET-MAD (96 atoms): 868 s on 8 vCPUs (AMD EPYC 9755).", "LDA single points in our DFT code, with a search for lower electronic states (96 atoms): 71 s on 8 vCPUs (AMD EPYC 9755).", "HSE06 single points in our DFT code, with a search for lower electronic states (96 atoms): 31 s on one H100.", "r²SCAN+rVV10 single points in our DFT code, with a search for lower electronic states and Berry phases (96 atoms): 801 s on 8 vCPUs (AMD EPYC 9755).", "r²SCAN single points in our DFT code, with a search for lower electronic states and Berry phases (96 atoms): 737 s on 8 vCPUs (AMD EPYC 9755).", "PBEsol single points in our DFT code, with a search for lower electronic states and Berry phases (96 atoms): 158 s on 8 vCPUs (AMD EPYC 9755).", "LDA single points in our DFT code, with a search for lower electronic states and Berry phases (96 atoms): 158 s on 8 vCPUs (AMD EPYC 9755)."]}